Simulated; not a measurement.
{"formula": "AgBiSF2", "space_group": "Cmcm", "property": "large polarons", "method": {"name": "r²SCAN, by Fröhlich's model and Feynman's solution of it, from the band masses, the Born charges and the vibrations at Γ", "program": "dft", "known_error": "In our tests on six simple semiconductors and halides, the electrons' coupling lay within 20% of the value that follows from measurements in five (listed by Devreese, arXiv:cond-mat/0004497) and was half of it in CuCl (whose measured phonon we took from memory), and holes, edges of d or f bands and compounds of Pb, Bi or Po weren't tested."}, "notes": ["Spin–orbit coupling is left out. Where an edge is made of the levels of Bi, other than s levels, it can change that carrier's mass severalfold, and the other values change with the mass.", "Masses are in electron masses, at the polar phonons' energy from each band edge, and α is the Fröhlich coupling. The model leaves out short-range forces, which can trap a carrier whatever its α.", "Here k is in the reciprocal vectors of the cell that is given.", "The remaining notes are on the crystal's structure and ground state.", "r²SCAN puts Cu's and Ag's filled d levels too high, so such a compound's gap is typically 1 to 2 eV too narrow, and can close.", "With spin–orbit coupling a gap in r²SCAN is usually too narrow, so it needn't be nearer the real one than the gap without."], "structure": {"cell": {"a": 3.839, "b": 14.141, "c": 7.263}, "sites": [["Ag", "4a", 0, 0, 0], ["Bi", "4c", 0, 0.2613, 0.25], ["S", "4c", 0, 0.896, 0.25], ["F", "8f", 0, 0.3076, 0.5613]], "relaxed_in": "r²SCAN", "starting_structure": "a calculated one from the Open Quantum Materials Database"}, "values": {"electron_frohlich_coupling": 3.63, "electron_polaron_binding_meV": 100, "electron_polaron_mass_m_e": 1.5, "hole_frohlich_coupling": null, "hole_polaron_binding_meV": null, "hole_polaron_mass_m_e": null, "mean_longitudinal_polar_phonon_meV": 27}, "ground_state": {"method": "r²SCAN", "program": "dft", "energy_above_hull_meV_per_atom": 52, "magnetic_order": "none"}, "notes_on_the_results": {"notes": ["ε∞ is 4.92 and ε₀ is 58.6, and 1/ε∞ − 1/ε₀, as a mean over directions, is 0.180. The longitudinal polar modes that screen most lie between 8 and 43 meV. One mean stands for them only roughly.", "Electrons, at the zone-boundary point k = (0, 1, 0): the conductivity mass is 0.59, and α uses ⟨√m⟩² = 0.72. Summed over the polar modes, α is 3.63, and with a mean phonon of 26 meV the length √(ħ/2mω) is 14.2 Å. The polaron is bound by 100 meV, and its mass is 1.5. With the band's anisotropy, the coupling adds to the polaron's mass, to first order, as α = 4.10 would in a round band. By direction and band, the masses run from about 0.37 to 1.4 or more, so one mass stands for them only roughly. The band is no ellipsoid, and by a rough estimate its warping could change the polaron's mass by a tenth to a fifth.", "Holes, at the zone-boundary point k = (0.5, 0.5, 0): by our interpolation, one of their bands is flat, or curves the other way, in some direction, so no mass is given, and the model isn't applied.", "Each band within 0.12 eV of an edge is calculated out to 0.4 Å⁻¹ from it, and interpolated smoothly between the calculated directions. The conductivity mass is from the carriers' mean squared speed in those bands, by Boltzmann's weights. Their kT is set to two fifths of the phonons' energy, so that a parabolic band's current would be carried at that energy.", "For the coupling and the range of masses, a band is taken as a parabola in each direction, which understates α and the polaron's mass where it flattens further out. Where it doesn't reach the phonons' energy, the parabola is fitted where it comes nearest to that, and is rough. In the coupling, a split-off band counts by its Boltzmann factor at 300 K, or is left out if it's over 0.04 eV away and flat in some direction. A polaron's mass is the conductivity mass times the factor that Feynman's whole solution gives for the ellipsoid that best fits its band."]}, "run_times": {"this_property": ["r²SCAN DFPT Γ-point phonons, permittivity and Born charges with their ground state (10 atoms, 80 k-points, further k-points of its own for the field's response): 24 s on 16 vCPUs (AMD EPYC).", "r²SCAN single point with band energies, 4 runs (10 atoms, 48 k-points): from 12 s (bands at 11 k-points) to 41 s (bands at 91 k-points) on 4 vCPUs (Intel Xeon), summing to 1.8 min.", "Together these used 14 vCPU-minutes."]}}